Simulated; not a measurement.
{"subject": "Diffusion of Pt along the coincidence interface of Ru(0001) with β-Si3N4(0001)", "series": ["Solutes and the host's own atoms diffusing along the coincidence interface of Ru(0001) with β-Si3N4(0001), in which the moving element changes", "Diffusion of Pt along interfaces of Ru (hcp), in which the liner or cap changes"], "method": "Plane-wave PAW r²SCAN, at a cutoff of 570 eV, with no spin–orbit coupling, zero-point energy, tunnelling or entropy. The periodic cell has 318 sites and one defect, 13.5 Å from its images. Its size is fixed, as are the atoms at its second interface, 12.5 Å away. The perfect crystal's cell has 96 sites, and meshes that are about as dense. A learned potential proposed the defect's forms and the hops between them, some of several atoms at once, from 4.5 Å into the Ru, where heights are negative, to 1.0 Å beyond the interface. The guest wasn't tried on the sites of the Si3N4 or inside that, where it may lie lower. An optimiser of ours then relaxed on r²SCAN's forces the forms that might be lowest, and the forms and saddles of the lowest routes, aiming at 0.03 eV/Å, on 2 k-points and with a Gaussian smearing of 0.25 eV. Those runs had no spin. It passed by those of the host's hops that the potential, corrected by the case's DFT results, put about 0.3 eV or more under their route's top. Hops in which atoms pass from site to site in a ring round the cell were left out. Each relaxed hop was traced from end to end, in steps that move no atom by more than about 1 Å, so a short one may have no points but its ends and its top. No frequencies were calculated. Each energy is a single point on 16 k-points, with a search for lower electronic states, extrapolated from a smearing of 0.15 eV. There the program solves a few k-points and interpolates to the rest, and the search's trials take a coarser mesh. The other methods are such single points on r²SCAN's deciding structures, on 16 k-points, scaled to their own volume of Ru: PBEsol (480 eV, lengths × 0.9954) and RPBE (480 eV, lengths × 1.0116). Lengths, charges and moments are r²SCAN's. A route is a chain of hops that carries Pt on without end, at least partly along the named direction, and its migration barrier is its highest point over that defect's lowest form. A guest and its vacancy or extra atom travel together, within about half the cell's width, so routes on which they part are left out. Each activation energy counts from the lowest state in its own cell, so where the interface binds the mover it can have a higher one than the crystal and still carry more. An activation energy adds the cost of forming that defect from the lowest state of Pt in the same cell, with the host's atoms taken from or given to the perfect crystal.", "known_errors": "In random cases without a gap, a second search, twice as hard and on another potential, changed the easiest direction's value by 0.03 eV on average (2% of the mean value), and by over 0.1 eV in 4 of 32, and the other direction's by 0.02 eV on average (1% of the mean value), and by over 0.1 eV in 3 of 32. In tests, mostly of metals' grain boundaries, a new search in a cell of about twice the area changed the easiest direction's value by 0.15 eV on average (8% of the mean value), and by over 0.1 eV in 7 of 12, and the other direction's by 0.13 eV on average (6% of the mean value), and by over 0.1 eV in 3 of 11. One ordered boundary or interface at 0 K isn't a real one, which is more disordered and has many routes.", "lab_check": "This sort missed its lab check, of activation energies along wires' interfaces. Differences between liners or caps were off by 0.39 eV, or 128% of their measured size. Real liners and caps are often amorphous, and ours are crystals.", "clean_interface": {"method": "r²SCAN", "surface_cells_of_wire_and_partner": [25, 3], "angle_between_their_shortest_lattice_vectors_deg": 30.0, "wire_strain_percent": 0, "partner_principal_strains_percent": [2.6, 2.6], "wire_thickness_A": 12.5, "partner_thickness_A": 12.0, "wire_atoms_in_a_full_layer": 25, "wire_atoms_added_at_the_interface": 0, "wires_outer_layers": [{"atoms": 25, "spacing_from_the_partners_first_layer_A": 2.01}], "pairs_across_the_interface": {"Ru-N": {"shortest_A": 2.09, "within_2.6_A": {"pairs_per_nm2": 11.4, "mean_A": 2.26}}, "Ru-Si": {"shortest_A": 2.3, "within_3.08_A": {"pairs_per_nm2": 17.1, "mean_A": 2.69}}}, "work_of_separation_J_m2": 2.63, "work_of_parting_one_layer_within_the_wire_J_m2": 5.14, "found_by": "learned potentials' searches over translations and the number of the wire's atoms, with the lowest forms relaxed in r²SCAN. The orientation and termination were chosen, and the interface was kept sharp."}, "in_the_perfect_crystal": [{"defect": "Pt on a site", "searched": {"PET-MAD": {"starts": 5, "forms": 1}, "r²SCAN": {"forms": 1}}, "forms": [{"form": "A", "Pt": {"neighbours_A": {"Ru": [2.67, 2.67, 2.67, 2.67, 2.67, 2.67, 2.72, 2.72, 2.72, 2.72, 2.72, 2.72]}, "next_atom_beyond_those_A": 3.78, "Voronoi_volume_A3": 13.9, "from_the_nearest_Ru_site_A": 0.0, "Bader_charge_e": -0.56}, "over_the_lowest_form_eV": {"r²SCAN": 0.0}}], "lowest_form_over_the_lowest_state_of_Pt_here_eV": {"r²SCAN": 0.0, "PBEsol": 0.0, "RPBE": 0.0}}, {"defect": "Pt in place of Ru, with one Ru vacancy", "searched": {"PET-MAD": {"starts": 40, "forms": 8, "paths": 27}, "r²SCAN": {"forms": 4, "paths": 3, "further_tops_looked_at": 2}}, "forms": [{"form": "A", "Pt": {"neighbours_A": {"Ru": [2.66, 2.66, 2.66, 2.66, 2.68, 2.68, 2.7, 2.7, 2.73, 2.74, 2.78]}, "next_atom_beyond_those_A": 3.74, "Voronoi_volume_A3": 14.9, "from_the_nearest_Ru_site_A": 0.04, "Bader_charge_e": -0.57}, "emptiest_Ru_site_before_it_was_emptied": {"neighbours_A": {"Ru": [2.64, 2.64, 2.64, 2.64, 2.64, 2.64, 2.7, 2.7, 2.7, 2.7, 2.7, 2.7]}, "next_atom_beyond_those_A": 3.78, "Voronoi_volume_A3": 13.5}, "nearest_atom_to_that_site_now_A": 2.61, "Pt_to_that_A": 2.67, "over_the_lowest_form_eV": {"r²SCAN": 0.0}}, {"form": "B", "Pt": {"neighbours_A": {"Ru": [2.67, 2.67, 2.67, 2.67, 2.67, 2.67, 2.72, 2.72, 2.72, 2.72, 2.73, 2.73]}, "next_atom_beyond_those_A": 3.77, "Voronoi_volume_A3": 13.9, "from_the_nearest_Ru_site_A": 0.0, "Bader_charge_e": -0.56}, "emptiest_Ru_site_before_it_was_emptied": {"neighbours_A": {"Ru": [2.64, 2.64, 2.64, 2.64, 2.64, 2.64, 2.7, 2.7, 2.7, 2.7, 2.7, 2.7]}, "next_atom_beyond_those_A": 3.78, "Voronoi_volume_A3": 13.5}, "nearest_atom_to_that_site_now_A": 2.61, "Pt_to_that_A": 4.69, "over_the_lowest_form_eV": {"r²SCAN": 0.26}}], "lowest_form_over_the_lowest_state_of_Pt_here_eV": {"r²SCAN": 2.6, "PBEsol": 2.83, "RPBE": 2.45}, "main_hops": [{"hop": 1, "between_forms": ["A", "A"], "atoms_that_move_A": [["Pt", 2.63]], "Pt_at_the_top": {"neighbours_A": {"Ru": [2.44, 2.49, 2.49, 2.58, 2.81, 2.81, 2.82, 2.82]}, "next_atom_beyond_those_A": 3.48, "Voronoi_volume_A3": 17.1, "Bader_charge_e": -0.45}, "top_over_its_two_ends_eV": {"r²SCAN": [2.25, 2.25]}, "top_over_the_lowest_form_eV": {"r²SCAN": 2.25}}, {"hop": 2, "between_forms": ["A", "A"], "atoms_that_move_A": [["Ru", 2.71]], "Ru_at_the_top": {"neighbours_A": {"Ru": [2.36, 2.45, 2.45, 2.79, 2.79, 2.79, 2.79], "Pt": [2.6]}, "next_atom_beyond_those_A": 3.46, "Voronoi_volume_A3": 16.8, "Bader_charge_e": 0.15}, "top_over_its_two_ends_eV": {"r²SCAN": [2.33, 2.33]}, "top_over_the_lowest_form_eV": {"r²SCAN": 2.33}}, {"hop": 3, "between_forms": ["A", "B"], "atoms_that_move_A": [["Ru", 2.67]], "Ru_at_the_top": {"neighbours_A": {"Ru": [2.39, 2.44, 2.44, 2.55, 2.8, 2.8, 2.83, 2.83]}, "next_atom_beyond_those_A": 3.45, "Voronoi_volume_A3": 16.8, "Bader_charge_e": 0.1}, "top_over_its_two_ends_eV": {"r²SCAN": [2.43, 2.17]}, "top_over_the_lowest_form_eV": {"r²SCAN": 2.43}}], "lowest_route_in_any_direction": {"hops_in_a_repeat": 5, "repeat_A": 2.7, "highest_hop": 3, "migration_barrier_eV": {"r²SCAN": 2.43, "PBEsol": 2.51, "RPBE": 2.24}}}, {"defect": "Pt as an interstitial, or on a site beside an interstitial Ru atom", "not_calculated": "The learned potential put this defect's forms, and any routes that it found, over 1 eV above another's."}], "at_the_interface": [{"defect": "Pt on a site", "searched": {"PET-MAD": {"starts": 34, "forms": 18}, "r²SCAN": {"forms": 2}}, "forms": [{"form": "A", "Pt": {"height_A": -1.06, "neighbours_A": {"Si": [2.24], "Ru": [2.6, 2.61, 2.66, 2.66, 2.67, 2.67, 2.7, 2.72, 2.88]}, "next_atom_beyond_those_A": 3.03, "Voronoi_volume_A3": 13.9, "from_the_nearest_Ru_site_A": 0.12, "Bader_charge_e": -1.1}, "over_the_lowest_form_eV": {"r²SCAN": 0.0}}], "lowest_form_over_the_lowest_state_of_Pt_here_eV": {"r²SCAN": 0.0, "PBEsol": 0.0, "RPBE": 0.0}}, {"defect": "Pt in place of Ru, with one Ru vacancy", "searched": {"PET-MAD": {"starts": 292, "forms": 265, "paths": 302}, "r²SCAN": {"forms": 25, "paths": 19, "further_tops_looked_at": 8}}, "forms": [{"form": "A", "Pt": {"height_A": -1.07, "neighbours_A": {"Si": [2.25], "Ru": [2.58, 2.61, 2.64, 2.67, 2.68, 2.71, 2.74, 2.82]}, "next_atom_beyond_those_A": 3.08, "Voronoi_volume_A3": 14.9, "from_the_nearest_Ru_site_A": 0.13, "Bader_charge_e": -1.07}, "emptiest_Ru_site_before_it_was_emptied": {"height_A": -1.07, "neighbours_A": {"N": [2.23], "Si": [2.38], "Ru": [2.52, 2.59, 2.62, 2.65, 2.68, 2.7, 2.78, 2.82, 2.82]}, "next_atom_beyond_those_A": 3.02, "Voronoi_volume_A3": 13.0}, "nearest_atom_to_that_site_now_A": 2.15, "Pt_to_that_A": 2.63, "over_the_lowest_form_eV": {"r²SCAN": 0.0}}, {"form": "B", "Pt": {"height_A": -1.08, "neighbours_A": {"Si": [2.25], "Ru": [2.59, 2.6, 2.64, 2.66, 2.69, 2.69, 2.73, 2.9]}, "next_atom_beyond_those_A": 3.03, "Voronoi_volume_A3": 15.4, "from_the_nearest_Ru_site_A": 0.1, "Bader_charge_e": -1.08}, "emptiest_Ru_site_before_it_was_emptied": {"height_A": -0.96, "neighbours_A": {"N": [2.49], "Ru": [2.56, 2.62, 2.62, 2.63, 2.66, 2.68, 2.71, 2.82, 2.85], "Si": [2.62]}, "next_atom_beyond_those_A": 3.4, "Voronoi_volume_A3": 14.9}, "nearest_atom_to_that_site_now_A": 2.51, "Pt_to_that_A": 2.58, "over_the_lowest_form_eV": {"r²SCAN": 0.3}}, {"form": "C", "Pt": {"height_A": -0.82, "neighbours_A": {"N": [2.09]}, "next_atom_beyond_those_A": 2.68, "Voronoi_volume_A3": 15.5, "from_the_nearest_Ru_site_A": 0.12, "Bader_charge_e": -0.23}, "emptiest_Ru_site_before_it_was_emptied": {"height_A": -0.91, "neighbours_A": {"N": [2.38, 2.84], "Si": [2.49, 2.83], "Ru": [2.58, 2.6, 2.61, 2.68, 2.7, 2.71, 2.73, 2.83, 2.87]}, "next_atom_beyond_those_A": 3.63, "Voronoi_volume_A3": 13.4}, "nearest_atom_to_that_site_now_A": 2.48, "Pt_to_that_A": 2.55, "over_the_lowest_form_eV": {"r²SCAN": 0.94}}, {"form": "D", "Pt": {"height_A": -1.05, "neighbours_A": {"Si": [2.26], "Ru": [2.61, 2.63, 2.65, 2.67, 2.68, 2.72, 2.72, 2.87]}, "next_atom_beyond_those_A": 3.07, "Voronoi_volume_A3": 15.3, "from_the_nearest_Ru_site_A": 0.14, "Bader_charge_e": -1.06}, "emptiest_Ru_site_before_it_was_emptied": {"height_A": -0.93, "neighbours_A": {"N": [2.19], "Ru": [2.6, 2.62, 2.63, 2.64, 2.67, 2.71, 2.72, 2.73, 2.77]}, "next_atom_beyond_those_A": 3.14, "Voronoi_volume_A3": 14.1}, "nearest_atom_to_that_site_now_A": 2.41, "Pt_to_that_A": 2.62, "over_the_lowest_form_eV": {"r²SCAN": 1.15}}, {"form": "E", "Pt": {"height_A": -0.77, "neighbours_A": {"N": [2.2, 2.91], "Si": [2.52, 2.79], "Ru": [2.56, 2.67, 2.77, 2.77, 2.77, 2.82, 2.91, 3.04]}, "next_atom_beyond_those_A": 3.56, "Voronoi_volume_A3": 14.9, "from_the_nearest_Ru_site_A": 0.23, "Bader_charge_e": -0.42}, "emptiest_Ru_site_before_it_was_emptied": {"height_A": -0.93, "neighbours_A": {"N": [2.19], "Ru": [2.6, 2.62, 2.63, 2.64, 2.67, 2.71, 2.72, 2.73, 2.77]}, "next_atom_beyond_those_A": 3.14, "Voronoi_volume_A3": 14.1}, "nearest_atom_to_that_site_now_A": 2.4, "Pt_to_that_A": 2.43, "over_the_lowest_form_eV": {"r²SCAN": 1.78}}], "lowest_form_over_the_lowest_state_of_Pt_here_eV": {"r²SCAN": 0.95, "PBEsol": 1.01, "RPBE": 0.9}, "main_hops": [{"hop": 1, "between_forms": ["E", "C"], "atoms_that_move_A": [["Pt", 2.38]], "Pt_at_the_top": {"height_A": -0.8, "neighbours_A": {"N": [2.02]}, "next_atom_beyond_those_A": 2.43, "Voronoi_volume_A3": 17.4, "Bader_charge_e": -0.14}, "top_over_its_two_ends_eV": {"r²SCAN": [0.97, 1.8]}, "top_over_the_lowest_form_eV": {"r²SCAN": 2.75}}, {"hop": 2, "between_forms": ["B", "D"], "atoms_that_move_A": [["Ru", 2.85]], "Ru_at_the_top": {"height_A": -0.1, "neighbours_A": {"N": [2.32, 2.38, 2.9], "Ru": [2.44], "Pt": [2.62], "Si": [2.8]}, "next_atom_beyond_those_A": 2.94, "Voronoi_volume_A3": 18.0, "Bader_charge_e": 0.51, "moment_muB": 1.36}, "top_over_its_two_ends_eV": {"r²SCAN": [2.57, 1.72]}, "top_over_the_lowest_form_eV": {"r²SCAN": 2.88}}, {"hop": 3, "between_forms": ["one that isn't listed", "one that isn't listed"], "atoms_that_move_A": [["Ru", 2.78]], "Ru_at_the_top": {"height_A": -1.05, "neighbours_A": {"Si": [2.3], "Ru": [2.34, 2.55, 2.69, 2.88], "Pt": [2.52], "N": [2.87]}, "next_atom_beyond_those_A": 3.11, "Voronoi_volume_A3": 17.2, "Bader_charge_e": -0.24, "moment_muB": 1.03}, "top_over_the_lowest_form_eV": {"r²SCAN": 2.91}}, {"hop": 4, "between_forms": ["one that isn't listed", "one that isn't listed"], "atoms_that_move_A": [["Ru", 2.88]], "Ru_at_the_top": {"height_A": -0.77, "neighbours_A": {"N": [2.2, 2.45], "Si": [2.35, 2.47], "Ru": [2.38, 2.56, 2.88, 2.89], "Pt": [2.66]}, "next_atom_beyond_those_A": 3.36, "Voronoi_volume_A3": 14.6, "Bader_charge_e": 0.02}, "top_over_the_lowest_form_eV": {"r²SCAN": 2.97}}], "lowest_route_along_[2-1-10]": {"hops_in_a_repeat": 24, "repeat_A": {"[2-1-10]": 6.76, "[01-10]": 11.71}, "highest_hop": 4, "migration_barrier_eV": {"r²SCAN": 2.97, "PBEsol": 2.97, "RPBE": 2.78}}, "lowest_route_along_[01-10]": {"hops_in_a_repeat": 24, "repeat_A": {"[2-1-10]": 6.76, "[01-10]": 11.71}, "highest_hop": 4, "migration_barrier_eV": {"r²SCAN": 2.97, "PBEsol": 2.97, "RPBE": 2.78}}}, {"defect": "Pt as an interstitial, or on a site beside an interstitial Ru atom", "not_calculated": "The learned potential put this defect's forms, and any routes that it found, over 1 eV above another's."}], "result": {"in the perfect crystal": {"carried_in_r²SCAN_by": "Pt in place of Ru, with one Ru vacancy", "activation_energy_eV": {"r²SCAN": 5.03, "PBEsol": 5.34, "RPBE": 4.68}}, "along [2-1-10]": {"carried_in_r²SCAN_by": "Pt in place of Ru, with one Ru vacancy", "activation_energy_eV": {"r²SCAN": 3.92, "PBEsol": 3.97, "RPBE": 3.68}}, "along [01-10]": {"carried_in_r²SCAN_by": "Pt in place of Ru, with one Ru vacancy", "activation_energy_eV": {"r²SCAN": 3.92, "PBEsol": 3.97, "RPBE": 3.68}}, "segregation_energy_eV_negative_if_bound": {"r²SCAN": -0.76, "PBEsol": -0.64, "RPBE": -0.67}, "easiest_top_over_the_lowest_state_in_the_perfect_crystal_eV": {"r²SCAN": 3.16, "PBEsol": 3.33, "RPBE": 3.01}, "easiest_direction_less_the_perfect_crystal_eV": {"r²SCAN": -1.1, "PBEsol": -1.37, "RPBE": -1.0}, "agreement": "The methods agree on the sign. In r²SCAN, PBEsol and RPBE the activation energy is lower along the interface. They span 0.37 eV, or 27% of the largest.", "with_the_segregation_energy_counted": {"about": "That difference plus the segregation energy is the change in the activation energy of the flux of Pt, while it's dilute and in equilibrium with the perfect crystal. A strongly bound one soon fills its sites, and then gains less.", "easiest_direction_less_the_perfect_crystal_eV": {"r²SCAN": -1.87, "PBEsol": -2.01, "RPBE": -1.67}, "agreement": "The methods agree on the sign. In r²SCAN, PBEsol and RPBE that flux has a lower activation energy along the interface. They span 0.34 eV, or 17% of the largest."}, "log10_rates": {"about": "The common logarithm of (kT/h) exp(−E/kT), per second, with that activation energy as E. The prefactor is assumed, and entropies and correlation are left out, so it may be off by a few powers of ten.", "at_100_C": {"easiest direction": {"r²SCAN": -40.1, "PBEsol": -40.7, "RPBE": -36.8, "spread": 3.9}, "perfect crystal": {"r²SCAN": -55.0, "PBEsol": -59.2, "RPBE": -50.3, "spread": 8.9}}, "at_400_C": {"easiest direction": {"r²SCAN": -16.2, "PBEsol": -16.6, "RPBE": -14.4, "spread": 2.2}, "perfect crystal": {"r²SCAN": -24.5, "PBEsol": -26.8, "RPBE": -21.9, "spread": 4.9}}}}, "structures": {"of": "Pt in place of Ru, with one Ru vacancy, at the interface, relaxed in r²SCAN", "cell_A": [[13.5215, 0.0, 0.0], [-6.7608, 11.71, 0.0], [0.0, 0.0, 24.551]], "interface_at_z_A": 12.28, "symbols": "Si Si Si N N N N Si Si Si N N N N Si Si Si N N N N Si Si Si N N N N Si Si Si N N N N Si Si Si N N N N Ru Ru Ru Ru Ru Ru Ru Ru Ru Ru Ru Ru Ru Ru Ru Ru Ru Ru Ru Ru Ru Ru Ru Ru Ru Si Si Si N N N N Si Si Si N N N N Si Si Si N N N N Si Si Si N N N N Si Si Si N N N N Si Si Si N N N N Si Si Si N N N N Si Si Si N N N N Si Si Si N N N N Si Si Si N N N N Si Si Si N N N N Si Si Si N N N N Si Si Si N N N N Si Si Si N N N N Si Si Si N N N N Si Si Si N N N N Si Si Si N N N N Si Si Si N N N N Ru Ru Ru Ru Ru Ru Ru Ru Ru Ru Ru Ru Ru Ru Ru Ru Ru Ru Ru Ru Ru Ru Ru Ru Ru Ru Ru Ru Ru Ru Ru Ru Ru Ru Ru Ru Ru Ru Ru Ru Ru Ru Ru Ru Ru Ru Ru Ru Ru Ru Ru Ru Ru Ru Ru Ru Ru Ru Ru Ru Ru Ru Ru Ru Ru Ru Ru Ru Ru Ru Ru Ru Ru Ru Ru Ru Ru Ru Ru Ru Ru Ru Ru Ru Ru Ru Ru Ru Ru Ru Ru Ru Ru Ru Ru Ru Ru Ru Ru Ru Ru Ru Ru Ru Ru Ru Ru Ru Ru Ru Ru Ru Ru Ru Ru Ru Ru Ru Ru Ru Ru Ru Ru Pt", "lowest_form_A": [[5.56, 6.4, 21.94], [5.19, 9.4, 21.88], [2.72, 7.6, 21.95], [4.49, 7.79, 22.01], [11.28, 1.07, 21.82], [6.95, 1.43, 21.82], [2.04, 9.21, 21.82], [-1.22, 10.32, 21.88], [5.22, 1.65, 21.95], [-4.0, 11.5, 21.94], [4.5, 0.03, 22.01], [4.53, 5.0, 21.82], [0.17, 5.33, 21.82], [2.06, 1.39, 21.82], [-1.19, 2.46, 21.95], [-1.56, 5.52, 21.94], [9.54, 3.7, 21.88], [-2.23, 3.9, 22.01], [-2.26, 8.89, 21.8], [6.95, 9.22, 21.8], [8.83, 5.32, 21.8], [7.97, 1.47, 23.22], [1.5, 10.07, 23.22], [10.8, 0.17, 23.22], [9.01, 0.0, 23.22], [2.04, 6.82, 23.37], [6.61, 6.43, 23.38], [4.72, 10.33, 23.2], [1.08, 5.34, 23.28], [1.6, 2.17, 23.28], [4.08, 4.2, 23.28], [2.25, 3.9, 23.21], [-4.5, 10.58, 23.38], [-0.18, 10.26, 23.2], [4.88, 2.63, 23.37], [7.9, 9.18, 23.23], [8.38, 6.16, 23.23], [-2.76, 8.08, 23.23], [-4.51, 7.81, 23.18], [8.97, 2.83, 23.2], [-0.17, 2.26, 23.37], [-2.11, 6.41, 23.38], [4.95, 10.17, 0.68], [10.39, 0.82, 0.84], [9.0, 3.11, 0.68], [7.59, 5.4, 0.71], [6.31, 7.77, 0.62], [-5.88, 10.24, 0.71], [-0.46, 0.89, 0.66], [-1.81, 3.14, 0.74], [-3.13, 5.49, 0.62], [-4.51, 7.81, 0.79], [-3.19, 10.16, 0.62], [2.24, 0.79, 0.64], [0.85, 3.18, 0.82], [-0.44, 5.47, 0.64], [-1.72, 7.78, 0.71], [-0.43, 10.15, 0.68], [4.94, 0.76, 0.74], [3.58, 3.05, 0.82], [2.33, 5.48, 0.82], [1.0, 7.76, 0.66], [2.27, 10.11, 0.84], [7.61, 0.78, 0.84], [6.22, 3.07, 0.66], [4.96, 5.45, 0.64], [3.63, 7.81, 0.74], [5.57, 6.36, 13.3], [5.1, 9.46, 13.11], [2.73, 7.51, 13.34], [4.49, 7.76, 13.23], [11.28, 1.2, 13.3], [6.8, 1.36, 13.32], [2.08, 9.09, 13.32], [-1.19, 10.14, 13.32], [5.09, 1.53, 13.34], [-4.07, 11.45, 13.27], [-2.27, 11.55, 13.36], [4.51, 4.97, 13.23], [0.12, 5.28, 13.23], [2.09, 1.39, 13.22], [-1.24, 2.6, 13.32], [-1.61, 5.58, 13.29], [9.36, 3.69, 13.3], [11.12, 3.96, 13.36], [-2.2, 8.76, 13.23], [6.86, 9.32, 13.14], [8.65, 5.26, 13.21], [7.9, 1.37, 14.63], [1.56, 10.05, 14.63], [10.75, 0.2, 14.59], [8.99, -0.02, 14.54], [2.2, 6.67, 14.75], [6.52, 6.38, 14.73], [4.68, 10.28, 14.62], [1.16, 5.26, 14.64], [1.54, 2.28, 14.61], [3.97, 4.08, 14.63], [2.23, 3.88, 14.53], [-4.58, 10.63, 14.71], [-0.19, 10.21, 14.71], [4.64, 2.46, 14.73], [7.9, 9.23, 14.57], [8.24, 6.19, 14.62], [-2.81, 7.96, 14.64], [-4.57, 7.8, 14.54], [8.91, 2.81, 14.71], [-0.2, 2.5, 14.71], [-2.09, 6.38, 14.75], [5.5, 6.37, 16.14], [5.18, 9.41, 16.06], [2.71, 7.6, 16.15], [4.46, 7.79, 16.09], [11.26, 1.01, 16.08], [6.95, 1.4, 16.12], [2.01, 9.21, 16.11], [-1.24, 10.25, 16.12], [5.19, 1.6, 16.15], [-4.05, 11.5, 16.12], [4.48, -0.02, 16.1], [4.49, 4.92, 16.1], [0.19, 5.31, 16.11], [1.99, 1.41, 16.09], [-1.23, 2.44, 16.13], [-1.57, 5.49, 16.15], [9.47, 3.7, 16.11], [11.23, 3.87, 16.11], [-2.29, 8.83, 16.09], [6.94, 9.23, 16.06], [8.75, 5.32, 16.07], [7.95, 1.41, 17.54], [1.52, 10.08, 17.54], [10.75, 0.17, 17.52], [8.99, -0.01, 17.52], [2.21, 6.75, 17.59], [6.51, 6.35, 17.57], [4.72, 10.27, 17.52], [1.18, 5.31, 17.54], [1.51, 2.27, 17.53], [3.99, 4.08, 17.54], [2.23, 3.89, 17.52], [-4.55, 10.66, 17.56], [-0.25, 10.25, 17.55], [4.72, 2.47, 17.58], [7.94, 9.22, 17.5], [8.27, 6.18, 17.52], [-2.78, 7.98, 17.53], [-4.54, 7.79, 17.5], [8.97, 2.86, 17.55], [-0.24, 2.44, 17.57], [-2.04, 6.37, 17.58], [5.53, 6.37, 19.02], [5.2, 9.41, 18.97], [2.73, 7.61, 19.03], [4.49, 7.79, 19.02], [11.27, 1.02, 18.97], [6.97, 1.44, 18.98], [2.0, 9.22, 18.98], [-1.23, 10.27, 18.99], [5.2, 1.61, 19.03], [-4.03, 11.51, 19.01], [4.49, -0.01, 19.02], [4.51, 4.93, 18.98], [0.2, 5.34, 18.99], [2.0, 1.41, 18.98], [-1.22, 2.46, 19.02], [-1.56, 5.51, 19.02], [9.5, 3.71, 18.98], [-2.27, 3.89, 19.03], [-2.26, 8.83, 18.96], [6.97, 9.24, 18.95], [8.76, 5.32, 18.96], [7.97, 1.43, 20.41], [1.52, 10.09, 20.41], [10.77, 0.18, 20.4], [9.01, -0.0, 20.44], [2.23, 6.76, 20.47], [6.53, 6.37, 20.46], [4.73, 10.27, 20.41], [1.2, 5.33, 20.42], [1.53, 2.28, 20.41], [4.0, 4.09, 20.42], [2.24, 3.9, 20.44], [-4.52, 10.66, 20.46], [-0.24, 10.28, 20.42], [4.73, 2.48, 20.47], [7.96, 9.23, 20.39], [8.29, 6.19, 20.39], [-2.76, 7.99, 20.4], [-4.52, 7.8, 20.41], [9.01, 2.86, 20.42], [-0.23, 2.46, 20.46], [-2.04, 6.38, 20.47], [3.64, 10.94, 2.87], [9.0, 1.59, 2.87], [7.66, 3.9, 2.77], [6.32, 6.28, 2.85], [4.99, 8.6, 2.75], [6.31, 10.95, 2.76], [11.74, 1.58, 2.79], [10.35, 3.93, 2.74], [9.02, 6.21, 2.76], [7.63, 8.62, 2.76], [-4.48, 10.92, 2.85], [0.92, 1.55, 2.78], [-0.48, 3.94, 2.81], [-1.82, 6.24, 2.85], [-3.11, 8.61, 2.76], [-1.8, 10.9, 2.74], [3.6, 1.52, 2.81], [2.26, 3.91, 2.82], [0.89, 6.25, 2.78], [-0.42, 8.59, 2.77], [0.91, 10.91, 2.87], [6.3, 1.58, 2.79], [4.97, 3.94, 2.78], [3.67, 6.27, 2.81], [2.27, 8.57, 2.79], [4.99, 10.14, 4.93], [10.38, 0.81, 4.94], [9.03, 3.15, 4.92], [7.68, 5.46, 4.92], [6.32, 7.83, 4.93], [7.66, 10.16, 4.92], [-0.44, 0.8, 4.93], [11.72, 3.13, 4.94], [10.37, 5.46, 4.93], [-4.49, 7.82, 4.92], [-3.13, 10.16, 4.92], [2.26, 0.79, 4.92], [0.9, 3.13, 4.93], [-0.44, 5.48, 4.91], [-1.78, 7.82, 4.91], [-0.46, 10.15, 4.93], [4.97, 0.78, 4.94], [3.63, 3.13, 4.94], [2.27, 5.49, 4.94], [0.92, 7.82, 4.93], [2.28, 10.14, 4.96], [7.66, 0.79, 4.94], [6.32, 3.13, 4.94], [4.97, 5.48, 4.93], [3.62, 7.83, 4.95], [3.63, 10.94, 7.11], [9.05, 1.58, 7.1], [7.7, 3.91, 7.07], [6.34, 6.26, 7.11], [4.97, 8.61, 7.09], [6.32, 10.94, 7.07], [11.76, 1.57, 7.1], [10.4, 3.9, 7.07], [9.05, 6.27, 7.04], [7.69, 8.59, 7.04], [-4.49, 10.95, 7.09], [0.92, 1.59, 7.1], [-0.41, 3.91, 7.1], [-1.77, 6.27, 7.08], [-3.15, 8.6, 7.05], [-1.77, 10.96, 7.07], [3.64, 1.6, 7.1], [2.28, 3.93, 7.05], [0.94, 6.26, 7.1], [-0.42, 8.62, 7.07], [0.92, 10.95, 7.1], [6.34, 1.6, 7.1], [4.97, 3.92, 7.1], [3.61, 6.27, 7.12], [2.27, 8.6, 7.12], [4.97, 10.12, 9.23], [10.41, 0.8, 9.21], [9.04, 3.13, 9.22], [7.77, 5.47, 9.14], [6.33, 7.88, 9.15], [7.65, 10.12, 9.17], [-0.39, 0.77, 9.24], [-1.71, 3.1, 9.22], [10.39, 5.49, 9.15], [-4.47, 7.81, 9.21], [-3.12, 10.15, 9.15], [2.28, 0.84, 9.16], [0.94, 3.12, 9.28], [-0.4, 5.47, 9.17], [-1.8, 7.89, 9.15], [-0.42, 10.18, 9.22], [4.99, 0.88, 9.22], [3.67, 3.17, 9.27], [2.27, 5.53, 9.3], [0.89, 7.82, 9.25], [2.28, 10.17, 9.24], [7.69, 0.82, 9.22], [6.36, 3.19, 9.26], [4.96, 5.48, 9.16], [3.64, 7.84, 9.28], [3.62, 10.91, 11.3], [9.08, 1.52, 11.28], [7.74, 4.01, 11.37], [6.41, 10.84, 11.34], [11.77, 1.42, 11.28], [10.54, 3.93, 11.22], [9.11, 6.21, 11.32], [7.7, 8.65, 11.3], [-4.48, 10.9, 11.09], [1.0, 1.52, 11.35], [-0.31, 3.92, 11.4], [-1.81, 6.3, 11.12], [-3.12, 8.66, 11.31], [-1.85, 11.07, 11.23], [3.6, 1.69, 11.38], [2.31, 3.98, 11.28], [0.86, 6.25, 11.39], [-0.52, 8.6, 11.32], [0.96, 11.02, 11.28], [6.45, 1.66, 11.29], [4.98, 3.98, 11.38], [3.6, 6.3, 11.43], [2.1, 8.69, 11.3], [6.4, 6.32, 11.21]], "top_of_the_easiest_route_A": [[5.56, 6.4, 21.94], [5.19, 9.4, 21.88], [2.72, 7.6, 21.95], [4.49, 7.79, 22.01], [11.28, 1.07, 21.82], [6.95, 1.43, 21.82], [2.04, 9.21, 21.82], [-1.22, 10.32, 21.88], [5.22, 1.65, 21.95], [-4.0, 11.5, 21.94], [4.5, 0.03, 22.01], [4.53, 5.0, 21.82], [0.17, 5.33, 21.82], [2.06, 1.39, 21.82], [-1.19, 2.46, 21.95], [-1.56, 5.52, 21.94], [9.54, 3.7, 21.88], [-2.23, 3.9, 22.01], [-2.26, 8.89, 21.8], [6.95, 9.22, 21.8], [8.83, 5.32, 21.8], [7.97, 1.47, 23.22], [1.5, 10.07, 23.22], [10.8, 0.17, 23.22], [9.01, 0.0, 23.22], [2.04, 6.82, 23.37], [6.61, 6.43, 23.38], [4.72, 10.33, 23.2], [1.08, 5.34, 23.28], [1.6, 2.17, 23.28], [4.08, 4.2, 23.28], [2.25, 3.9, 23.21], [-4.5, 10.58, 23.38], [-0.18, 10.26, 23.2], [4.88, 2.63, 23.37], [7.9, 9.18, 23.23], [8.38, 6.16, 23.23], [-2.76, 8.08, 23.23], [-4.51, 7.81, 23.18], [8.97, 2.83, 23.2], [-0.17, 2.26, 23.37], [-2.11, 6.41, 23.38], [4.95, 10.17, 0.68], [10.39, 0.82, 0.84], [9.0, 3.11, 0.68], [7.59, 5.4, 0.71], [6.31, 7.77, 0.62], [-5.88, 10.24, 0.71], [-0.46, 0.89, 0.66], [-1.81, 3.14, 0.74], [-3.13, 5.49, 0.62], [-4.51, 7.81, 0.79], [-3.19, 10.16, 0.62], [2.24, 0.79, 0.64], [0.85, 3.18, 0.82], [-0.44, 5.47, 0.64], [-1.72, 7.78, 0.71], [-0.43, 10.15, 0.68], [4.94, 0.76, 0.74], [3.58, 3.05, 0.82], [2.33, 5.48, 0.82], [1.0, 7.76, 0.66], [2.27, 10.11, 0.84], [7.61, 0.78, 0.84], [6.22, 3.07, 0.66], [4.96, 5.45, 0.64], [3.63, 7.81, 0.74], [5.66, 6.35, 13.28], [5.34, 9.49, 13.33], [2.9, 7.53, 13.34], [4.67, 7.85, 13.37], [11.4, 0.98, 13.14], [6.89, 1.36, 13.27], [2.21, 9.1, 13.33], [-1.09, 10.12, 13.29], [5.16, 1.51, 13.32], [-4.0, 11.41, 13.29], [-2.2, 11.52, 13.36], [4.53, 5.01, 13.22], [0.23, 5.43, 13.28], [2.16, 1.36, 13.23], [-1.01, 2.31, 13.2], [-1.51, 5.46, 13.27], [9.52, 3.65, 13.25], [11.32, 3.76, 13.34], [-2.1, 8.72, 13.2], [7.05, 9.32, 13.25], [8.78, 5.2, 13.17], [7.97, 1.38, 14.61], [1.64, 10.04, 14.63], [10.8, 0.22, 14.58], [9.05, -0.02, 14.54], [2.34, 6.69, 14.75], [6.61, 6.32, 14.72], [4.78, 10.33, 14.71], [1.26, 5.31, 14.65], [1.64, 2.26, 14.63], [4.02, 4.08, 14.61], [2.28, 3.88, 14.53], [-4.46, 10.61, 14.75], [-0.12, 10.19, 14.7], [4.71, 2.46, 14.71], [8.05, 9.19, 14.64], [8.34, 6.13, 14.6], [-2.7, 7.9, 14.61], [-4.46, 7.75, 14.55], [9.0, 2.8, 14.68], [-0.11, 2.39, 14.7], [-2.04, 6.29, 14.71], [5.59, 6.35, 16.13], [5.27, 9.41, 16.12], [2.8, 7.6, 16.16], [4.56, 7.79, 16.12], [11.3, 1.03, 16.08], [7.01, 1.41, 16.09], [2.08, 9.21, 16.12], [-1.17, 10.23, 16.1], [5.26, 1.59, 16.13], [-3.96, 11.5, 16.15], [4.56, -0.03, 16.11], [4.55, 4.91, 16.09], [0.26, 5.32, 16.11], [2.09, 1.4, 16.11], [-1.16, 2.43, 16.1], [-1.5, 5.47, 16.14], [9.54, 3.67, 16.1], [11.31, 3.86, 16.1], [-2.2, 8.79, 16.06], [7.03, 9.21, 16.09], [8.82, 5.29, 16.08], [8.0, 1.41, 17.53], [1.57, 10.07, 17.54], [10.8, 0.18, 17.51], [9.04, -0.02, 17.52], [2.27, 6.75, 17.59], [6.57, 6.34, 17.57], [4.78, 10.28, 17.55], [1.24, 5.31, 17.55], [1.57, 2.27, 17.54], [4.04, 4.07, 17.53], [2.28, 3.88, 17.52], [-4.49, 10.65, 17.58], [-0.19, 10.24, 17.55], [4.77, 2.46, 17.57], [8.01, 9.21, 17.53], [8.33, 6.16, 17.51], [-2.72, 7.96, 17.51], [-4.48, 7.78, 17.51], [9.03, 2.84, 17.54], [-0.19, 2.43, 17.56], [-1.99, 6.35, 17.56], [5.57, 6.37, 19.01], [5.24, 9.41, 18.99], [2.77, 7.6, 19.03], [4.53, 7.79, 19.03], [11.3, 1.02, 18.96], [7.0, 1.44, 18.97], [2.03, 9.22, 18.99], [-1.2, 10.27, 18.98], [5.24, 1.61, 19.02], [-3.99, 11.51, 19.03], [4.52, -0.01, 19.03], [4.54, 4.93, 18.98], [0.24, 5.34, 18.98], [2.03, 1.41, 18.99], [-1.19, 2.46, 19.01], [-1.52, 5.5, 19.02], [9.53, 3.7, 18.98], [-2.23, 3.89, 19.02], [-2.22, 8.82, 18.95], [7.0, 9.24, 18.96], [8.8, 5.31, 18.96], [7.98, 1.43, 20.41], [1.54, 10.09, 20.41], [10.79, 0.18, 20.4], [9.02, -0.0, 20.44], [2.25, 6.76, 20.48], [6.55, 6.37, 20.47], [4.74, 10.27, 20.41], [1.22, 5.32, 20.42], [1.54, 2.28, 20.42], [4.02, 4.09, 20.41], [2.26, 3.9, 20.44], [-4.5, 10.66, 20.47], [-0.22, 10.27, 20.42], [4.75, 2.48, 20.46], [7.98, 9.23, 20.4], [8.31, 6.19, 20.39], [-2.74, 7.99, 20.39], [-4.5, 7.8, 20.41], [9.03, 2.86, 20.42], [-0.21, 2.46, 20.46], [-2.02, 6.38, 20.46], [3.63, 10.95, 2.87], [8.99, 1.59, 2.87], [7.65, 3.9, 2.76], [6.31, 6.28, 2.85], [4.98, 8.61, 2.74], [6.29, 10.95, 2.77], [11.72, 1.58, 2.8], [10.33, 3.92, 2.75], [9.0, 6.21, 2.76], [7.62, 8.62, 2.76], [-4.5, 10.92, 2.85], [0.91, 1.55, 2.78], [-0.5, 3.95, 2.81], [-1.84, 6.24, 2.84], [-3.12, 8.62, 2.76], [-1.81, 10.9, 2.74], [3.59, 1.51, 2.81], [2.25, 3.91, 2.82], [0.87, 6.25, 2.78], [-0.44, 8.59, 2.77], [0.89, 10.91, 2.87], [6.29, 1.57, 2.79], [4.96, 3.93, 2.78], [3.65, 6.27, 2.81], [2.25, 8.57, 2.79], [4.96, 10.16, 4.95], [10.35, 0.81, 4.96], [9.0, 3.15, 4.94], [7.65, 5.47, 4.93], [6.28, 7.83, 4.93], [7.63, 10.17, 4.92], [-0.48, 0.8, 4.94], [11.69, 3.14, 4.94], [10.34, 5.47, 4.92], [-4.53, 7.82, 4.91], [-3.16, 10.16, 4.92], [2.23, 0.79, 4.91], [0.87, 3.12, 4.94], [-0.47, 5.49, 4.92], [-1.82, 7.83, 4.9], [-0.49, 10.15, 4.92], [4.94, 0.78, 4.93], [3.6, 3.13, 4.93], [2.24, 5.49, 4.93], [0.89, 7.82, 4.93], [2.25, 10.15, 4.94], [7.63, 0.79, 4.94], [6.3, 3.13, 4.93], [4.95, 5.48, 4.91], [3.59, 7.83, 4.94], [3.58, 10.95, 7.12], [8.99, 1.58, 7.12], [7.65, 3.92, 7.07], [6.29, 6.26, 7.09], [4.91, 8.62, 7.1], [6.26, 10.96, 7.1], [11.7, 1.58, 7.13], [10.34, 3.91, 7.09], [8.99, 6.28, 7.05], [7.64, 8.6, 7.06], [-4.54, 10.94, 7.08], [0.87, 1.57, 7.1], [-0.45, 3.92, 7.07], [-1.83, 6.28, 7.09], [-3.19, 8.6, 7.05], [-1.82, 10.95, 7.06], [3.58, 1.6, 7.09], [2.24, 3.92, 7.05], [0.89, 6.27, 7.09], [-0.47, 8.6, 7.07], [0.87, 10.94, 7.09], [6.28, 1.6, 7.09], [4.93, 3.92, 7.09], [3.56, 6.26, 7.1], [2.21, 8.61, 7.1], [4.91, 10.21, 9.28], [10.35, 0.84, 9.32], [9.03, 3.14, 9.26], [7.7, 5.48, 9.18], [6.28, 7.85, 9.15], [7.57, 10.14, 9.18], [-0.52, 0.8, 9.3], [-1.83, 3.16, 9.16], [10.3, 5.46, 9.16], [-4.54, 7.84, 9.22], [-3.19, 10.15, 9.15], [2.22, 0.81, 9.16], [0.89, 3.1, 9.22], [-0.46, 5.49, 9.16], [-1.86, 7.87, 9.15], [-0.49, 10.15, 9.2], [4.91, 0.86, 9.19], [3.61, 3.15, 9.26], [2.19, 5.51, 9.28], [0.84, 7.82, 9.25], [2.22, 10.18, 9.25], [7.59, 0.78, 9.19], [6.3, 3.18, 9.23], [4.9, 5.46, 9.15], [3.52, 7.8, 9.22], [3.53, 11.0, 11.36], [8.76, 1.42, 11.33], [7.7, 4.04, 11.34], [6.3, 6.28, 11.09], [4.87, 8.48, 11.24], [6.35, 10.91, 11.38], [10.76, 2.69, 11.5], [9.0, 6.25, 11.3], [7.58, 8.62, 11.3], [-4.54, 10.9, 11.12], [0.96, 1.52, 11.38], [-1.9, 6.24, 11.13], [-3.15, 8.63, 11.3], [-1.91, 11.04, 11.21], [3.5, 1.65, 11.4], [2.26, 3.91, 11.26], [0.81, 6.25, 11.4], [-0.6, 8.51, 11.35], [0.82, 10.94, 11.27], [6.31, 1.66, 11.23], [4.96, 4.01, 11.34], [3.53, 6.17, 11.39], [2.12, 8.68, 11.3], [-0.38, 3.86, 11.33]]}, "run_times": ["search for forms and paths on the learned potential PET-MAD, 14 runs (95 to 318 atoms): 2 to 2,461 s each on 8 vCPUs (AMD EPYC, AMD EPYC 9755, Intel Xeon).", "search for forms and paths on the learned potential PET-MAD, 2 runs (317 to 319 atoms): 11,323 to 36,626 s each on 16 vCPUs (AMD EPYC).", "force constants on the learned potential PET-MAD, from which DFT's optimiser starts, 14 runs (317 to 318 atoms): 132 to 712 s each on 8 vCPUs (AMD EPYC 9755).", "r²SCAN relaxations of forms, paths and saddles in the DFT code, 16 runs (317 to 318 atoms): 44 to 205 s each on one H100.", "r²SCAN single point, with a search for lower electronic states, in the DFT code, 18 runs (95 to 318 atoms): 33 to 193 s each on one H100.", "PBEsol stresses of the perfect crystal, for its lattice, in the DFT code (2 atoms): 13 s on 16 vCPUs (AMD EPYC).", "PBEsol single point, with a search for lower electronic states, in the DFT code, 3 runs (317 to 318 atoms): 55 to 59 s each on one H100.", "RPBE stresses of the perfect crystal, for its lattice, in the DFT code (2 atoms): 13 s on 16 vCPUs (AMD EPYC).", "RPBE single point, with a search for lower electronic states, in the DFT code, 3 runs (317 to 318 atoms): 63 to 71 s each on one H100.", "PBEsol single point, with a search for lower electronic states, in the DFT code (318 atoms): 60 s on one H200.", "RPBE single point, with a search for lower electronic states, in the DFT code (318 atoms): 60 s on one H200.", "r²SCAN relaxations of forms, paths and saddles in the DFT code, 7 runs (95 to 96 atoms): 265 to 959 s each on 8 vCPUs (AMD EPYC 9755).", "PBEsol single point, with a search for lower electronic states, in the DFT code, 4 runs (95 to 96 atoms): 355 to 688 s each on 8 vCPUs (AMD EPYC, AMD EPYC 9755).", "RPBE single point, with a search for lower electronic states, in the DFT code, 4 runs (95 to 96 atoms): 338 to 837 s each on 8 vCPUs (AMD EPYC, AMD EPYC 9755)."]}